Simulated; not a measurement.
{"formula": "Ba3Mg2As4", "space_group": "C2/m", "property": "band gap", "method": {"name": "HSE06, without phonons or spin–orbit coupling, but for the values that name the coupling", "program": "dft", "known_error": "In our tests on 27 semiconductors to which it gave under 1 eV, HSE06 missed the measured gap by 0.2 eV on average."}, "notes": ["The change that spin–orbit coupling makes to the gap is from HSE06 made self-consistent with it.", "Coordinates of k are in the reciprocal axes of the conventional cell."], "caution": "Some of these results are doubtful; see the notes after them.", "structure": {"cell": {"a": 17.124, "b": 4.563, "c": 7.296, "beta": 112.28}, "sites": [["Ba", "2a", 0, 0, 0], ["Ba", "4i", 0.1403, 0, 0.5642], ["Mg", "4i", 0.3237, 0, 0.0252], ["As", "4i", 0.207, 0, 0.1822], ["As", "4i", 0.4873, 0, 0.3204]], "relaxed_in": "r²SCAN+rVV10", "starting_structure": "a calculated one, made by putting other elements into a structure from the Materials Project or the Crystallography Open Database and relaxing it with the learned potential PET-OMat"}, "values": {"band_gap_eV": 0.13, "gap_type": "indirect", "valence_top_at": "zone-boundary point k = (1, 0, −0.5)", "conduction_bottom_at": "zone-boundary point k = (0, 0, 0.5)", "least_direct_gap_eV": 0.24, "least_direct_gap_at": "zone-boundary point k = (1, 0, −0.5)", "band_gap_with_spin_orbit_eV": 0.13, "least_direct_gap_with_spin_orbit_eV": 0.23}, "ground_state": {"method": "r²SCAN+rVV10", "program": "dft", "energy_above_hull_meV_per_atom": 7, "band_gap_eV": 0.0, "magnetic_order": "none"}, "notes_on_the_results": {"notes": ["In so narrow a gap the coupling may have inverted the bands, which this calculation doesn't check.", "The remaining notes are on the crystal's structure and ground state.", "The ground state's bands, in r²SCAN+rVV10, touch or overlap only slightly, and that functional can close a real gap."]}, "run_times": {"this_property": ["HSE06 single point with band energies, 11 runs (9 atoms): from 12 s (16 k-points, bands at 6 k-points) to 32 s (72 k-points, bands at 11 k-points) on 16 vCPUs (AMD EPYC), summing to 3.3 min.", "r²SCAN+SOC single point with band energies (9 atoms, 135 k-points, with a search for the band edges over many further k-points): 27 s on 16 vCPUs (AMD EPYC).", "HSE06+SOC single point with band energies, 4 runs (9 atoms, 36 k-points): from 99 s (bands at 3 k-points) to 2.5 min (bands at 11 k-points) on 16 vCPUs (AMD EPYC), summing to 8.6 min.", "r²SCAN single point (9 atoms, 50 k-points): 10 s on 4 vCPUs (AMD EPYC).", "r²SCAN single point (9 atoms, 384 k-points): 13 s on 16 vCPUs (AMD EPYC).", "r²SCAN single point with band energies, 2 runs (9 atoms, 200 k-points): 9 s (bands at 32 k-points) and 15 s (bands at 282 k-points) on 16 vCPUs (AMD EPYC).", "Together these used 3.5 vCPU-hours."]}}